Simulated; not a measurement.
{"film": "phosphosilicate glass with one P to eight Si", "guest": "Ge", "charge": "0", "method": "Plane-wave PAW DFT in our DFT code, at Γ, in fixed periodic cells with one added atom of the guest. Many starts were proposed by a learned potential, and r²SCAN found every structure here, with a cutoff of 330 eV, coarse grids and a held total spin. Energies are single points at those structures, with a free spin and the program's search for lower electronic states, in r²SCAN, r²SCAN+rVV10 and PBEsol at 570 eV, and in HSE06 and DD-PBE0 at 510 eV. (The cutoffs are smooth, and the program's warnings quote their upper ends, 10% higher.) Another method may prefer another site, spin or path than r²SCAN's. DD-PBE0 is PBE0 with 1/ε∞ of exact exchange, here 0.46. A full shell with a wide gap was tested for a magnetic state only in r²SCAN. There is no spin–orbit coupling, and no thermal or zero-point term. A cell's highest filled and lowest empty Kohn–Sham levels are given where they lie at the guest, shifted for its images, which can put them outside the gap.", "cells": "The film is modelled by 5 periodic cells, with no surface, which were chosen from 12 for a low energy and a wide gap. Each was built from chosen groups, with no dangling bond, by Wooten, Winer and Weaire's bond switching on our own rough springs, at a chosen 2.2 g/cm³, so its chemistry is assumed, and a deposited film has more defects. The learned potential PET-MAD-S 1.6 then relaxed each, with or without a brief anneal, and kept whichever of 50 or more local disturbances lowered it, and r²SCAN+rVV10 relaxed it to zero stress. This record uses 3 of them.", "check_against_measurements": "This film and charge haven't been checked. In the method's main check, which it missed, singly charged ions' barriers in SiO₂ and As₂Se₃ were about a quarter too low. Six looser comparisons were from 56% too low to 31% too high, and four disputed or doubtful measurements were missed by factors of 2 to 9.", "known_errors": "Cells' barriers scatter by a median 21% of their mean. A missed chain leaves a barrier too high, and a missed site too low. Searched twice as hard from another seed, 11 barriers under 2.8 eV moved by a mean of 7% (37% at worst). Higher ones are usually too high: 11 moved by a mean of 12% (39% at worst), mostly downwards. The RPA, at r²SCAN's structures, differed from 113 full shells' barriers by a mean of 4%, and VASP's r²SCAN from 14 barriers by 1%. In cells four times as large, 9 barriers at charge +1 moved by a mean of 1.4%, and 3 other saddles weren't found again. Real films have rarer and deeper traps, and other defects, than a few small cells do.", "film_alone": {"atoms_in_a_cell": {"Si": 32, "P": 4, "O": 74}, "density_g_per_cm3": 2.31, "r²SCAN_permittivity_at_Γ_as_a_median_of_three_cells": {"static": 4.0, "optical": 2.19}, "gap_at_Γ_eV": {"r²SCAN": 6.0, "r²SCAN+rVV10": 5.88, "PBEsol": 5.3, "HSE06": 7.1, "DD-PBE0": 10.04}}, "definitions": "A cell's barrier is the highest top on the lowest chain of hops found that takes the guest from its lowest site to a site at least 10 Å away, and counts from the lowest site. The search, in r²SCAN, pulled the guest from the low sites in many directions, ran elastic bands between some of them, converged the saddles that mattered, and relaxed to both sides of each. The other methods were run only at the first site and r²SCAN's one or two highest tops, so they can miss their own highest. It's that atom's own barrier, with no field and no other defect. The charge is the whole cell's, and the barrier has no correction for its images. The film's strain energy is that of its atoms as they stand, with the guest taken away, over the untouched film. Its lasting change compares the last site with the first, each emptied and relaxed. Two of the film's atoms count as bonded up to 0.33 Å over their covalent radii's sum, unless both are Si, Ge, B or P and they share two or more N, O or C neighbours. A bond is listed as broken or made only if their distance also changes by over 0.5 Å, and a metal's contacts with metals, Si or Ge aren't listed.", "this_charge's_mean_energy_over_the_stablest_at_mid-gap_eV": {"r²SCAN": 0.0, "HSE06": 0.0}, "mean_barrier_eV": {"r²SCAN": 2.46, "r²SCAN+rVV10": 2.45, "PBEsol": 2.26, "HSE06": 2.49, "DD-PBE0": 2.67}, "methods_spread_percent_of_r²SCAN's": 17, "methods_agree_on_the_cells'_order": false, "rates": {"about": "log₁₀ of the rate a second of such a move, from each method's mean barrier, with an assumed prefactor of 10¹³ a second, no field, and the film and the charge unchanged. An error of 0.2 eV is 1.5 powers of ten at 400 °C.", "100 °C": {"r²SCAN": -20.2, "r²SCAN+rVV10": -20.1, "PBEsol": -17.5, "HSE06": -20.6, "DD-PBE0": -23.1, "r²SCAN's_slowest_and_fastest_cells": [-24.7, -13.1]}, "400 °C": {"r²SCAN": -5.4, "r²SCAN+rVV10": -5.3, "PBEsol": -3.9, "HSE06": -5.6, "DD-PBE0": -7.0, "r²SCAN's_slowest_and_fastest_cells": [-7.9, -1.5]}}, "by_cell": {"cell 1": {"search": "5 paths that a learned potential proposed, 1219 pulls (262 of them drawing together atoms of the film that had lost a bond) and 25 bands met 374 sites and 85 converged saddles, in 46,793 force calls, of which the last 7,449 gained little or nothing.", "barrier_eV": {"r²SCAN": 2.66, "r²SCAN+rVV10": 2.66, "PBEsol": 2.57, "HSE06": 2.73, "DD-PBE0": 2.93}, "r²SCAN": {"lowest_site": {"film's_bonds_changed": {"broken": {"P–O": 1}}, "neighbours_Å": "O 1.81, O 1.93, O 1.98", "guest's_Bader_charge_e": 1.43, "cell's_moment_μB": 0, "highest_filled_level": {"over_the_film's_valence_edge_eV": 1.33, "share_on_the_guest": 0.26}, "film's_strain_energy_eV": 7.06, "atoms_within_3.6_Å_of_the_guest_xyz": "O -0.43 -1.24 -1.25; O -1.55 -0.48 1.05; O 1.14 -1.43 0.77; P 0.75 -2.53 1.69; Si -1.17 -1.22 -2.64; O -2.60 1.73 -0.75; P -2.07 -1.55 2.03; O 0.85 2.93 -1.23; O 0.56 1.83 2.80; O -1.66 2.60 1.49; O -0.53 -2.31 2.51; O -2.35 -0.10 -2.71"}, "highest_top": {"distance_from_the_lowest_site_Å": 5.4, "film's_bonds_changed_since_then": {"broken": {"P–O": 1}, "made": {"P–O": 1}}, "neighbours_Å": "O 1.64", "guest's_Bader_charge_e": 1.16, "cell's_moment_μB": 0, "highest_filled_level": {"over_the_film's_valence_edge_eV": 1.2, "share_on_the_guest": 0.41}, "lowest_empty_level": {"over_the_film's_valence_edge_eV": 6.05, "share_on_the_guest": 0.48}, "film's_strain_energy_eV": 6.67, "atoms_within_3.6_Å_of_the_guest_xyz": "O -0.74 1.45 0.21; O 2.00 0.99 1.41; O -1.71 -0.38 -2.12; O -1.91 -2.02 -0.08; O -0.10 -2.12 1.85; O 2.36 1.39 -1.14; O 0.33 1.08 -2.80; Si 2.34 2.11 0.30; Si -0.87 -2.98 0.71; Si -1.25 0.98 -2.85; Si -2.45 -1.69 -1.57; Si 1.68 0.71 2.98; O 1.26 3.27 0.25; O -2.59 0.30 2.40; O 0.24 -3.55 -0.33; Si 1.70 1.88 -2.54"}, "hops": [{"top_eV": 0.63, "top_is": "the highest point of a pull or a band, as no saddle converged", "neighbours_at_the_top_Å": "O 1.79, O 1.95, O 2.35", "next_site_eV": -0.01, "neighbours_there_Å": "O 1.83, O 1.92, O 1.98", "guest_moves_Å": 0.2, "film's_largest_move_Å": 0.6, "lesser_sites_passed": 1}, {"top_eV": 1.8, "neighbours_at_the_top_Å": "O 1.82, O 1.99, O 2.01", "next_site_eV": 1.38, "neighbours_there_Å": "O 1.68, O 2.07", "guest_moves_Å": 1.5, "film's_largest_move_Å": 1.8}, {"top_eV": 1.66, "neighbours_at_the_top_Å": "O 1.67, O 2.07", "next_site_eV": 0.97, "neighbours_there_Å": "O 1.73, O 2.03", "guest_moves_Å": 2.1, "film's_largest_move_Å": 3.2}, {"top_eV": 2.66, "neighbours_at_the_top_Å": "O 1.64", "next_site_eV": 1.51, "neighbours_there_Å": "O 1.63", "guest_moves_Å": 5.3, "film's_largest_move_Å": 6.5}, {"top_eV": 1.84, "neighbours_at_the_top_Å": "O 1.64", "next_site_eV": 1.65, "neighbours_there_Å": "O 1.67, O 2.28", "guest_moves_Å": 1.3, "film's_largest_move_Å": 2.7}, {"top_eV": 2.53, "neighbours_at_the_top_Å": "O 1.73, O 1.91", "next_site_eV": 1.83, "neighbours_there_Å": "O 1.82, O 1.85", "guest_moves_Å": 2.4, "film's_largest_move_Å": 1.9, "lesser_sites_passed": 1}], "film's_bonds_changed_at_the_end": {"broken": {"Si–O": 1, "P–O": 1}, "made": {"Si–O": 1, "P–O": 1}}, "lasting_change_in_the_film_eV": 5.23}}, "cell 2": {"search": "11 paths that a learned potential proposed, 189 pulls (27 of them drawing together atoms of the film that had lost a bond) and 7 bands met 139 sites and 44 converged saddles, in 10,254 force calls, of which the last 4,734 gained little or nothing.", "barrier_eV": {"r²SCAN": 2.79, "r²SCAN+rVV10": 2.76, "PBEsol": 2.36, "HSE06": 2.75, "DD-PBE0": 2.85}, "r²SCAN": {"lowest_site": {"film's_bonds_changed": {"broken": {"P–O": 1}}, "neighbours_Å": "O 1.80, O 1.88", "guest's_Bader_charge_e": 1.4, "cell's_moment_μB": 0, "highest_filled_level": {"over_the_film's_valence_edge_eV": 1.56, "share_on_the_guest": 0.09}, "lowest_empty_level": {"over_the_film's_valence_edge_eV": 5.69, "share_on_the_guest": 0.56}, "film's_strain_energy_eV": 6.54, "atoms_within_3.6_Å_of_the_guest_xyz": "O 0.85 1.58 0.01; O 0.57 -0.30 -1.77; O 2.18 -1.23 0.39; O -1.75 0.39 -1.92; P -0.42 0.14 -2.92; Si 0.40 3.11 0.05; O 0.53 -3.11 -0.83; Si 2.04 -2.65 -0.45; O -1.08 3.31 -0.59; O 2.17 -0.16 2.80; Si 3.13 -0.63 1.59"}, "highest_top": {"distance_from_the_lowest_site_Å": 9.2, "film's_bonds_changed_since_then": {"broken": {"Si–O": 2}, "made": {"Si–O": 3}}, "neighbours_Å": "O 1.69", "guest's_Bader_charge_e": 1.37, "cell's_moment_μB": 0, "lowest_empty_level": {"over_the_film's_valence_edge_eV": 4.37, "share_on_the_guest": 0.67}, "film's_strain_energy_eV": 8.02, "atoms_within_3.6_Å_of_the_guest_xyz": "O -0.52 0.42 -1.55; O 1.23 2.01 -1.14; O 2.36 -0.39 -1.11; O -0.75 1.22 2.26; O 0.42 -1.27 2.40; Si -0.33 2.11 -1.99; O 2.71 0.24 1.30; P 2.93 -0.81 0.30; O 2.13 -2.13 0.64; Si -0.13 0.02 3.21; Si 2.49 1.20 -1.68; O -1.12 2.97 -0.84; Si 1.58 -2.35 2.21"}, "hops": [{"top_eV": 1.29, "neighbours_at_the_top_Å": "O 1.74, O 1.82", "next_site_eV": 0.13, "neighbours_there_Å": "O 1.79, O 1.85", "guest_moves_Å": 2.5, "film's_largest_move_Å": 0.3}, {"top_eV": 1.6, "neighbours_at_the_top_Å": "O 1.63", "next_site_eV": 0.94, "neighbours_there_Å": "O 1.73, O 1.95", "guest_moves_Å": 6.2, "film's_largest_move_Å": 3.9, "lesser_sites_passed": 3}, {"top_eV": 2.19, "top_is": "the highest point of a pull or a band, as no saddle converged", "neighbours_at_the_top_Å": "O 1.83, O 1.89", "next_site_eV": 0.42, "neighbours_there_Å": "O 1.77, O 1.77", "guest_moves_Å": 0.4, "film's_largest_move_Å": 1.1, "lesser_sites_passed": 1}, {"top_eV": 1.7, "neighbours_at_the_top_Å": "O 1.73, O 1.98", "next_site_eV": 0.89, "neighbours_there_Å": "O 1.70, O 2.14", "guest_moves_Å": 4.0, "film's_largest_move_Å": 2.3}, {"top_eV": 1.85, "top_is": "the highest point of a pull or a band, as no saddle converged", "neighbours_at_the_top_Å": "O 1.77, O 2.13", "next_site_eV": 0.89, "neighbours_there_Å": "O 1.83, O 1.83", "guest_moves_Å": 1.6, "film's_largest_move_Å": 1.7, "lesser_sites_passed": 1}, {"top_eV": 2.79, "neighbours_at_the_top_Å": "O 1.69", "next_site_eV": 0.82, "neighbours_there_Å": "O 1.84, O 1.88, O 2.15", "guest_moves_Å": 4.2, "film's_largest_move_Å": 0.9, "lesser_sites_passed": 1}], "film's_bonds_changed_at_the_end": {"broken": {"Si–O": 3}, "made": {"Si–O": 3}}, "lasting_change_in_the_film_eV": 5.85}}, "cell 3": {"search": "8 paths that a learned potential proposed, 467 pulls (51 of them drawing together atoms of the film that had lost a bond) and 17 bands met 188 sites and 57 converged saddles, in 19,860 force calls, of which the last 3,825 gained little or nothing.", "barrier_eV": {"r²SCAN": 1.93, "r²SCAN+rVV10": 1.92, "PBEsol": 1.86, "HSE06": 1.99, "DD-PBE0": 2.23}, "r²SCAN": {"lowest_site": {"film's_bonds_changed": {"broken": {"P–O": 1}}, "neighbours_Å": "O 1.85, O 1.90, O 2.19", "guest's_Bader_charge_e": 1.4, "cell's_moment_μB": 0, "highest_filled_level": {"over_the_film's_valence_edge_eV": 1.46, "share_on_the_guest": 0.19}, "lowest_empty_level": {"over_the_film's_valence_edge_eV": 5.83, "share_on_the_guest": 0.47}, "film's_strain_energy_eV": 6.59, "atoms_within_3.6_Å_of_the_guest_xyz": "O 0.07 0.62 -1.74; O -1.84 -0.47 0.09; O -0.25 -2.03 -0.76; P -1.99 -1.92 -0.50; Si 0.87 1.93 -2.19; O 1.55 2.54 -0.82; O 2.26 -2.09 -0.29; O 1.76 1.82 2.03; O -0.18 0.57 3.21; Si 1.01 -3.06 -0.62; O -2.40 -1.56 -2.02; O -0.44 3.21 1.45"}, "highest_top": {"distance_from_the_lowest_site_Å": 5.0, "film's_bonds_changed_since_then": {"broken": {"P–O": 1}, "made": {"P–O": 1}}, "neighbours_Å": "O 1.66, O 2.06", "guest's_Bader_charge_e": 1.21, "cell's_moment_μB": 0, "highest_filled_level": {"over_the_film's_valence_edge_eV": 1.51, "share_on_the_guest": 0.25}, "lowest_empty_level": {"over_the_film's_valence_edge_eV": 5.59, "share_on_the_guest": 0.56}, "film's_strain_energy_eV": 7.3, "atoms_within_3.6_Å_of_the_guest_xyz": "O 1.02 1.03 -0.80; O -1.07 -0.37 -1.73; O 0.47 1.64 2.23; P -1.67 -1.66 -2.14; O -1.40 -2.76 -1.10; O 2.52 -2.06 0.99; O -1.09 3.19 0.74; Si 1.31 0.65 3.20"}, "hops": [{"top_eV": 1.03, "neighbours_at_the_top_Å": "O 1.85, O 1.90, O 2.03", "next_site_eV": 0.38, "neighbours_there_Å": "O 1.80, O 1.83", "guest_moves_Å": 1.3, "film's_largest_move_Å": 2.5}, {"top_eV": 1.91, "neighbours_at_the_top_Å": "O 1.87, O 1.93, O 2.20, O 2.42", "next_site_eV": 0.78, "neighbours_there_Å": "O 1.77, O 1.96, O 2.15", "guest_moves_Å": 3.6, "film's_largest_move_Å": 2.9, "lesser_sites_passed": 2}, {"top_eV": 1.93, "neighbours_at_the_top_Å": "O 1.66, O 2.06", "next_site_eV": 0.24, "neighbours_there_Å": "O 1.75, O 1.89", "guest_moves_Å": 2.2, "film's_largest_move_Å": 4.6, "lesser_sites_passed": 2}, {"top_eV": 1.79, "neighbours_at_the_top_Å": "O 1.72, O 2.03", "next_site_eV": 0.27, "neighbours_there_Å": "O 1.80, O 1.82", "guest_moves_Å": 1.9, "film's_largest_move_Å": 4.1, "lesser_sites_passed": 7}, {"top_eV": 1.68, "top_is": "the highest point of a pull or a band, as no saddle converged", "neighbours_at_the_top_Å": "O 1.78, O 2.12, O 2.42", "next_site_eV": 0.25, "neighbours_there_Å": "O 1.75, O 1.86", "guest_moves_Å": 1.8, "film's_largest_move_Å": 1.3, "lesser_sites_passed": 2}, {"top_eV": 1.85, "neighbours_at_the_top_Å": "O 1.82, O 2.08, O 2.15", "next_site_eV": 0.51, "neighbours_there_Å": "O 1.75, O 1.90", "guest_moves_Å": 5.5, "film's_largest_move_Å": 3.9, "lesser_sites_passed": 4}], "film's_bonds_changed_at_the_end": {"broken": {"Si–O": 3, "P–O": 1}, "made": {"Si–O": 4, "P–O": 1}}, "lasting_change_in_the_film_eV": 5.47}}}, "doubts": ["Some of these results are doubtful; see the notes after them."], "notes_on_the_results": {"doubts": ["In cell 1 the guest leaves the film damaged, so a lower way probably exists, which may be a collective one.", "In cell 2 the guest leaves the film damaged, so a lower way probably exists, which may be a collective one.", "In cell 2 a clearly lower chain goes 9.5 Å, so the barrier depends much on the distance that is asked.", "In cell 3 the guest leaves the film damaged, so a lower way probably exists, which may be a collective one."]}, "run_times": ["further relaxations at one charge, in r²SCAN at the searches' cutoff, in our DFT code, 3 runs (111 atoms): 2,584 to 3,488 s each on 8 vCPUs (Intel Xeon).", "a stretch of the search for hops, in r²SCAN at the searches' cutoff, in our DFT code, 10 runs (111 atoms): 2 to 7,899 s each on 16 vCPUs (AMD EPYC, AMD EPYC 9755, Intel Xeon).", "searches for saddles and their ends with a learned potential, and not DFT, 6 runs (111 atoms): 579 to 766 s each on one shared H100.", "saddles from proposed paths, in r²SCAN at the searches' cutoff, in our DFT code, 3 runs (111 atoms): 3,300 to 5,940 s each on 8 vCPUs (AMD EPYC, Intel Xeon).", "a stretch of the search for hops, in r²SCAN at the searches' cutoff, in our DFT code, 2 runs (111 atoms): 481 to 3,727 s each on one H100.", "bands that could complete a lower chain, in r²SCAN at the searches' cutoff, in our DFT code, 3 runs (111 atoms): 33 to 46 s each on one H100.", "single points in r²SCAN, with the search for lower states, in our DFT code, 12 runs (110 to 111 atoms): 104 to 948 s each on 8 vCPUs (AMD EPYC 9755, Intel Xeon 6975P-C).", "single points in r²SCAN, then r²SCAN+rVV10, then PBEsol, with the search for lower states, in our DFT code, 8 runs (111 atoms): 115 to 302 s each on 8 vCPUs (AMD EPYC 9755, Intel Xeon, Intel Xeon 6975P-C).", "single points in HSE06, then DD-PBE0, with the search for lower states, in our DFT code, 8 runs (111 atoms): 27 to 36 s each on one H100.", "relaxations of the film with the guest taken out, in r²SCAN at the searches' cutoff, in our DFT code, 3 runs (110 atoms): 207 to 396 s each on 4 vCPUs (AMD EPYC 9755)."]}